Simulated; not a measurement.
{"formula": "ScIrSi", "space_group": "P-62m", "property": "relaxed structure and formation energy", "method": {"name": "r²SCAN", "program": "dft", "known_error": "On alloys and other crystals with few anions or none in our tests, it missed measured formation enthalpies by 0.05 eV per atom and volumes by 1.5% on average. Its competing phases and elements may have used any of our builds. Put on one zero, their energies agreed within 0.13 meV per atom in nine of ten, but about one magnetic run in fifty ended in another state."}, "notes": ["A learned potential took the relaxation's first steps, and DFT finished it. No distortion of lower symmetry was looked for, except any that an order of spins or orbitals brings, so the crystal may be unstable against one.", "The values with spin–orbit coupling rest on a further run, with no atom moved. All the others leave it out.", "The hull is built from a list of measured and predicted phases of these elements, in the same method. Most of those were relaxed by a learned potential and then loosely by DFT, which in a few left the potential's cell as it was.", "In our tests the cohesive energies of 22 transition metals missed by 0.4 eV per atom on average, and a compound carries its elements' errors in proportion.", "The states at the Fermi level are averaged over about 0.1 eV.", "A label such as Si1 counts that element's sites, in the structure's order.", "The formation energy is relative to hcp Sc (ferromagnetic in r²SCAN, unlike the real metal; the moments lower that metal by about 40 meV per Sc atom), fcc Ir and diamond Si."], "values": {"formation_energy_eV_per_atom": -1.184, "energy_above_hull_meV_per_atom": 50, "cohesive_energy_eV_per_atom": 6.46, "band_gap_eV": 0.0, "states_at_fermi_level_per_eV_per_atom": 0.26, "unenhanced_sommerfeld_coefficient_mJ_per_K2_per_mol_of_atoms": 0.62, "density_g_per_cm3": 9.38, "volume_Å3_per_atom": 15.65, "magnetic_order": "none", "formation_energy_with_spin_orbit_eV_per_atom": -1.175, "band_gap_with_spin_orbit_eV": 0.0, "states_at_fermi_level_with_spin_orbit_per_eV_per_atom": 0.27, "dimensions_of_bonding": 3, "is_polar": false, "nearest_neighbours_Å": {"Ir–Si": 2.5, "Sc–Si": 2.73}, "neighbours": {"Sc": "5 Si (4 at 2.73 and 1 at 2.74 Å), 6 Ir (2 at 2.90 and 4 at 3.05 Å) and 4 Sc at 3.39 Å", "Ir": "4 Si (2 at 2.50 and 2 at 2.51 Å), 2 Ir at 2.80 Å and 6 Sc (2 at 2.90 and 4 at 3.05 Å)", "Si1": "6 Ir at 2.50 Å and 3 Sc at 2.74 Å", "Si2": "3 Ir at 2.51 Å and 6 Sc at 2.73 Å"}, "shortest_distances_of_other_pairs_Å": {"Si–Si": 3.77}, "lowest_mixture_of_other_formulas": [{"formula": "Sc3Ir2Si3", "space_group": "Cmcm", "share_of_atoms": 0.533, "formation_energy_eV_per_atom": -1.109, "structure_is_by_analogy": true}, {"formula": "Sc4Ir7Si6", "space_group": "Im-3m", "share_of_atoms": 0.378, "formation_energy_eV_per_atom": -1.129, "structure_is_from": "the Materials Project"}, {"formula": "ScIr", "space_group": "Pm-3m", "share_of_atoms": 0.089, "formation_energy_eV_per_atom": -1.122, "structure_is_from": "the Materials Project"}], "energy_above_that_mixture_meV_per_atom": -66}, "structure": {"cell": {"a": 6.538, "c": 3.805}, "sites": [["Sc", "3f", 0.4191, 0, 0], ["Ir", "3g", 0.753, 0, 0.5], ["Si", "1a", 0, 0, 0], ["Si", "2d", "1/3", "2/3", 0.5]], "relaxed_in": "r²SCAN", "before_relaxation": {"source": "a calculated one from the Open Quantum Materials Database", "space_group": "P-62m", "cell": {"a": 6.572, "c": 3.822}, "sites": [["Sc", "3f", 0.4201, 0, 0], ["Ir", "3g", 0.7527, 0, 0.5], ["Si", "1a", 0, 0, 0], ["Si", "2d", "1/3", "2/3", 0.5]]}}, "notes_on_the_results": {"notes": ["The crystal lies 50 meV per atom above another structure of this formula, one from the Materials Project in space group Pnma. That structure has a formation energy of −1.234 eV per atom and 15.9 Å³ per atom, and is listed with 12 atoms in its primitive cell. On its own mesh of k-points, that structure's gap is zero in r²SCAN. The Materials Project or the COD lists a sample in that space group.", "No lower state came from starting with parallel spins.", "Its electrons could fill whole bands, but these overlap the next by at least 1.81 eV."]}, "run_times": {"relaxation_and_ground_state": ["The learned potential PET-MAD, first guess at the structure, which DFT may not use (9 atoms): 12 s on 4 vCPUs (AMD EPYC).", "r²SCAN single point, 5 runs (9 atoms): from 8 s (324 k-points, light settings) to 43 s (324 k-points, spin-polarised, light settings) on 4 vCPUs (Intel Xeon), summing to 2.4 min.", "r²SCAN relaxation (9 atoms, 360 k-points, 6 steps): 40 s on 4 vCPUs (Intel Xeon).", "r²SCAN relaxation (9 atoms, 832 k-points, 5 steps): 18 s on 16 vCPUs (Intel Xeon).", "r²SCAN single point with band energies (9 atoms, 360 k-points, bands at 144 k-points): 47 s on 4 vCPUs (Intel Xeon).", "r²SCAN single point with density of states (9 atoms, 200 k-points, 1,600-point k-mesh for the density of states): 38 s on 4 vCPUs (Intel Xeon).", "r²SCAN+SOC single point with density of states (9 atoms, 200 k-points, 1,600-point k-mesh for the density of states): 24 s on 16 vCPUs (Intel Xeon).", "Together these used 30 vCPU-minutes."]}}